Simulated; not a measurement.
{"formula": "La2CoNi3As4", "space_group": "P-4m2", "property": "Bader charges", "method": {"name": "r²SCAN, with Bader's analysis of the density", "program": "our DFT code", "known_error": "In our tests on over 100 crystals, our DFT code's and VASP's mean charges of an element differed by 0.01 e in the median, and by about 0.3 e at most, in perchlorates, where our DFT code's match a calculation with all the electrons."}, "notes": ["Sites are numbered by element in the order of the structure's list, and are given only where an element's atoms differ by 0.05 e or more.", "A Bader charge is not an oxidation state: in a salt it's usually smaller, and in an alloy it also counts how the atoms share the space.", "Our own script averages the atoms' charges, and gives any maximum of the density on a bond between two like atoms of a non-metal or metalloid to those atoms.", "Electrons between the atoms, as in an electride, count as an atom's unless the density has a maximum there.", "The remaining notes are on the crystal's structure and ground state.", "r²SCAN puts the magnetic metals Cr, Fe and Co too low in energy beside many of their compounds, so one that has been made can seem unstable, most of all where that element is among its competing phases.", "r²SCAN can give a metal moments that are too large, or that the real one lacks, and can choose the wrong order."], "caution": "The crystal's structure or ground state is in some doubt; see the notes after the results.", "structure": {"cell": {"a": 4.233, "c": 9.536}, "sites": [["La", "2g", 0, 0.5, 0.2481], ["Co", "1a", 0, 0, 0], ["Ni", "1b", 0.5, 0.5, 0], ["Ni", "2g", 0, 0.5, 0.6141], ["As", "1c", 0.5, 0.5, 0.5], ["As", "1d", 0, 0, 0.5], ["As", "2g", 0, 0.5, 0.8691]], "relaxed_in": "r²SCAN", "starting_structure": "a calculated one from the Alexandria database"}, "values": {"mean_charges_e": {"La": 1.55, "Co": 0.06, "Ni": -0.15, "As": -0.68}, "charges_of_unlike_sites_e": {"As1": -0.49, "As2": -0.48, "As3": -0.88}, "mean_basin_volumes_Å3": {"La": 20.3, "Co": 13.4, "Ni": 13.2, "As": 19.3}}, "ground_state": {"method": "r²SCAN", "program": "our DFT code", "energy_above_hull_meV_per_atom": 14, "magnetic_order": "ferromagnetic", "kind_of_order_is_decided_in_this_method": false}, "notes_on_the_results": {"notes": ["The remaining notes are on the crystal's structure and ground state.", "The magnetic order is undecided, since the lowest states are too close to rank with confidence."]}, "run_times": {"this_property": ["Our DFT code, r²SCAN single point with Bader charges (10 atoms, 576 k-points, spin-polarised): 48 s on 16 vCPUs (AMD EPYC)."]}}